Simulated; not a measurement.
{"formula": "Bi2O2Se", "space_group": "I4/mmm", "property": "an insulator's gap by self-consistent GW, with excitons in the screening", "method": {"name": "QSGW with the vertex, starting from the crystal as relaxed in r²SCAN", "program": "VASP 6.6.1; our DFT code", "as_run": ["QSGW with the vertex, by VASP on top of our DFT code's G₀W₀, on the structure that r²SCAN relaxed in our DFT code, without spin–orbit coupling or phonons. Starting from HSE06, the levels and orbitals are iterated in both G and the screening, first plainly and then with the attraction between electrons and holes in the screening."], "in_general": "Quasiparticle self-consistent GW, with a vertex that adds the attraction between electrons and holes to its screening, and so removes most of plain QSGW's excess. A like method missed measured gaps by 0.3 eV on average over 101 crystals (Großmann and colleagues, 2025). Spin–orbit coupling and phonons, which both narrow gaps, are left out. Our DFT code calculates the first step and VASP the further cycles. Our own scripts extrapolate the first step in plane waves and k-points, add the cycles' change, corrected for their coarse mesh, and interpolate onto denser bands."}, "notes": ["QSGW with the vertex, by VASP on top of our DFT code's G₀W₀, on the structure that r²SCAN relaxed in our DFT code, without spin–orbit coupling or phonons. Starting from HSE06, the levels and orbitals are iterated in both G and the screening, first plainly and then with the attraction between electrons and holes in the screening.", "The attraction between electrons and holes makes the electrons screen more strongly, and that is what narrows the gap."], "values": {"band_gap_by_QSGW_with_the_vertex_in_eV": null, "least_direct_gap_by_QSGW_with_the_vertex_in_eV": null}, "structure": {"cell": {"a": 3.893, "c": 12.287}, "sites": [["Bi", "4e", 0, 0, 0.3524], ["O", "4d", 0, 0.5, 0.25], ["Se", "2a", 0, 0, 0]], "relaxed_in": "r²SCAN", "starting_structure": "a calculated one from the Materials Project"}, "notes_on_the_results": {"notes": ["Band gap by QSGW with the vertex: not settled. It is roughly 1.2 eV, but the error is too large to count it.", "Between the two edge states HSE06 gives a gap of 1.09 eV, one step of GW from it gives 1.36, QSGW gives 1.35 and QSGW with the vertex gives 1.17.", "Spin–orbit coupling narrows r²SCAN's gap by 0.25 eV, which isn't included."], "on_the_method": {"caveats": ["The vertex's step is from 27 k-points, with 14 filled bands and 26 empty ones. The numerical error is about ±0.30 eV, its largest part from the wide broadening with which the cycles were run."]}}, "run_times": {"this_calculation": ["Our DFT code, G₀W₀@HSE06 quasiparticle energies with their ground state (5 atoms, 72 k-points, 240 bands, 100 eV screening cutoff): 2.0 min on 4 vCPUs (AMD EPYC).", "Our DFT code, G₀W₀@HSE06 quasiparticle energies with their ground state (5 atoms, 144 k-points, 240 bands, 100 eV screening cutoff): 2.4 min on 16 vCPUs (AMD EPYC).", "Our DFT code, G₀W₀@r²SCAN quasiparticle energies with their ground state, 3 runs (5 atoms, 2×2×2 k-mesh): from 8 s (240 bands, 100 eV screening cutoff) to 2.4 min (923 bands, 260 eV screening cutoff) on 4 vCPUs (Intel Xeon), summing to 3.2 min.", "Our DFT code, G₀W₀@r²SCAN quasiparticle energies with their ground state (5 atoms, 2×2×2 k-mesh, 1,728 bands, 400 eV screening cutoff): 2.1 min on 16 vCPUs (AMD EPYC).", "Our DFT code, r²SCAN single point with band energies, 2 runs (5 atoms, 243 k-points): 2 s (bands at 7 k-points) and 7 s (bands at 20 k-points) on 4 vCPUs.", "Our DFT code, r²SCAN+SOC single point with band energies (5 atoms, 147 k-points, with a search for the band edges over many further k-points): 24 s on 16 vCPUs (AMD EPYC)."]}}